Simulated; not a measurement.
{"formula": "TaRhIr", "space_group": "P6_3/mmc", "property": "Bader charges", "method": {"name": "r²SCAN, with Bader's analysis of the density", "program": "our DFT code", "known_error": "In our tests on over 100 crystals, our DFT code's and VASP's mean charges of an element differed by 0.01 e in the median, and by about 0.3 e at most, in perchlorates, where our DFT code's match a calculation with all the electrons."}, "notes": ["A Bader charge is not an oxidation state: in a salt it's usually smaller, and in an alloy it also counts how the atoms share the space.", "Our own script averages the atoms' charges, and gives any maximum of the density on a bond between two like atoms of a non-metal or metalloid to those atoms.", "Electrons between the atoms, as in an electride, count as an atom's unless the density has a maximum there.", "The values leave out spin–orbit coupling."], "structure": {"cell": {"a": 4.391, "c": 5.454}, "sites": [["Ta", "2c", "1/3", "2/3", 0.25], ["Rh", "2d", "1/3", "2/3", 0.75], ["Ir", "2a", 0, 0, 0]], "relaxed_in": "r²SCAN", "starting_structure": "a calculated one from the Alexandria database"}, "values": {"mean_charges_e": {"Ta": 1.66, "Rh": -0.78, "Ir": -0.88}, "mean_basin_volumes_Å3": {"Ta": 11.9, "Rh": 15.7, "Ir": 18.0}}, "ground_state": {"method": "r²SCAN", "program": "our DFT code", "energy_above_hull_meV_per_atom": 82, "magnetic_order": "none"}, "run_times": {"this_property": ["Our DFT code, r²SCAN single point with Bader charges (6 atoms, 1,089 k-points): 14 s on 4 vCPUs (Intel Xeon)."]}}